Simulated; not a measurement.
{"formula": "Y5Al3", "space_group": "P6_3/mcm", "property": "relaxed structure and formation energy", "method": {"name": "r²SCAN", "program": "dft", "known_error": "On alloys and other crystals with few anions or none in our tests, it missed measured formation enthalpies by 0.05 eV per atom and volumes by 1.5% on average. Its competing phases and elements may have used any of our builds. Put on one zero, their energies agreed within 0.13 meV per atom in nine of ten, but about one magnetic run in fifty ended in another state."}, "notes": ["A learned potential took the relaxation's first steps, and DFT finished it. No distortion of lower symmetry was looked for, except any that an order of spins or orbitals brings, so the crystal may be unstable against one.", "The hull is built from a list of measured and predicted phases of these elements, in the same method. Most of those were relaxed by a learned potential and then loosely by DFT, which in a few left the potential's cell as it was.", "In our tests the cohesive energies of 22 transition metals missed by 0.4 eV per atom on average, and a compound carries its elements' errors in proportion.", "The states at the Fermi level are averaged over about 0.1 eV.", "A label such as Y1 counts that element's sites, in the structure's order.", "The formation energy is relative to hcp Y (ferromagnetic in r²SCAN, unlike the real metal; the moments lower that metal by about 40 meV per Y atom) and fcc Al.", "The relaxed crystal is itself among the listed phases, one from the Materials Project."], "caution": "Some of these results are doubtful; see the notes after them.", "values": {"formation_energy_eV_per_atom": -0.332, "energy_above_hull_meV_per_atom": 44, "cohesive_energy_eV_per_atom": 4.25, "band_gap_eV": 0.0, "states_at_fermi_level_per_eV_per_atom": 1.2, "unenhanced_sommerfeld_coefficient_mJ_per_K2_per_mol_of_atoms": 2.83, "density_g_per_cm3": 3.94, "volume_Å3_per_atom": 27.68, "magnetic_order": "ferromagnetic", "kind_of_order_is_decided_in_this_method": false, "net_moment_μB_per_formula_unit": 1.03, "dimensions_of_bonding": 3, "is_polar": false, "nearest_neighbours_Å": {"Y–Al": 3.09}, "neighbours": {"Y1": "6 Al at 3.16 Å and 8 Y (2 at 3.25 and 6 at 3.78 Å)", "Y2": "5 Al (2 at 3.09, 1 at 3.15 and 2 at 3.53 Å) and 10 Y (6 at 3.78 and 4 at 3.92 Å)", "Al": "9 Y at 3.09 to 3.53 Å"}, "shortest_distances_of_other_pairs_Å": {"Al–Al": 3.71}, "lowest_mixture_of_other_formulas": [{"formula": "Y3Al2", "space_group": "I4/mcm", "share_of_atoms": 0.625, "formation_energy_eV_per_atom": -0.4, "structure_is_by_analogy": true}, {"formula": "Y2Al", "space_group": "Pnma", "share_of_atoms": 0.375, "formation_energy_eV_per_atom": -0.336, "structure_is_from": "the Materials Project"}], "energy_above_that_mixture_meV_per_atom": 44}, "structure": {"cell": {"a": 8.867, "c": 6.505}, "sites": [["Y", "4d", "1/3", "2/3", 0], ["Y", "6g", 0.2458, 0, 0.25], ["Al", "6g", 0.6009, 0, 0.25]], "relaxed_in": "r²SCAN", "before_relaxation": {"source": "a calculated one from the Materials Project", "space_group": "P6_3/mcm", "cell": {"a": 8.861, "c": 6.481}, "sites": [["Y", "4d", "1/3", "2/3", 0], ["Y", "6g", 0.2463, 0, 0.25], ["Al", "6g", 0.6034, 0, 0.25]]}}, "notes_on_the_results": {"notes": ["Another structure of this formula, one built by analogy in space group I4/mcm, lies 36 meV per atom below the crystal. That structure has a formation energy of −0.367 eV per atom and 27.2 Å³ per atom, and is listed with 32 atoms in its primitive cell. On its own mesh of k-points, that structure's gap is zero in r²SCAN.", "The magnetic order is undecided, since the lowest states are too close to rank with confidence. DFT often gives a metal weak moments that the real one lacks, so this one's may not be real."]}, "run_times": {"relaxation_and_ground_state": ["The learned potential PET-MAD, first guess at the structure, which DFT may not use (16 atoms): 16 s on 4 vCPUs (AMD EPYC).", "r²SCAN single point, 5 runs (16 atoms): from 10 s (96 k-points, light settings) to 1.8 min (96 k-points, spin-polarised, light settings) on 4 vCPUs, summing to 4.5 min.", "r²SCAN single point, 5 runs: from 16 s (16 atoms, 288 k-points) to 64 s (32 atoms, 48 k-points, spin-polarised, light settings) on 16 vCPUs, summing to 2.7 min.", "r²SCAN relaxation, 2 runs (16 atoms): 10 s (288 k-points, 5 steps) and 33 s (150 k-points, spin-polarised, 4 steps) on 16 vCPUs (AMD EPYC).", "r²SCAN single point with band energies (16 atoms, 288 k-points, bands at 68 k-points, spin-polarised): 36 s on 16 vCPUs (AMD EPYC).", "Together these used 84 vCPU-minutes."]}}